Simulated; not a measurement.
{"formula": "NbNiAuZn", "space_group": "P4mm", "property": "optical response and colour of a metal", "method": {"name": "r²SCAN", "program": "dft", "known_error": "In our tests on 21 metals, its reflectance near 633 nm missed the measured one by 4 percentage points in the median, but by 19 to 28 in copper, TiN and AuAl₂, and in an earlier test by 38 in VN."}, "notes": ["The spectrum is that of independent particles, without local fields or spin–orbit coupling. The free electrons' damping isn't calculated, but taken as 0.1 eV. The transitions between bands are smeared by 0.1 eV, and their lifetimes, which would smooth peaks and dips, are left out.", "A reflectance is a flat surface's at normal incidence, and the colour is that of its mirror reflection in daylight. They and ε are means over polarisations. The film is free-standing and has that mean ε, and the sunlight is AM1.5G. The sphere is far smaller than the wavelength, and a value for a range is a mean over photon energy. The dip is the lowest clear local minimum from 390 to 750 nm, and its place is only rough.", "r²SCAN puts the filled d bands of Au too high, so any transitions from them begin too low, in a true metal by some tenths of an eV.", "The lowest plasmon is taken as the first energy at which ε₁ rises through zero with an ε₂ under 2, or under 5 if that zero is sharp. The strongest peak of energy loss can lie far higher. Over 8 eV ε₁ often grazes zero, so the plasmon can be many eV wide, and another zero could have counted. Its energy hasn't been tested against measurement."], "structure": {"cell": {"a": 2.846, "c": 7.226}, "sites": [["Nb", "1a", 0, 0, 0], ["Ni", "1b", 0.5, 0.5, 0.2399], ["Au", "1b", 0.5, 0.5, 0.7026], ["Zn", "1a", 0, 0, 0.4387]], "relaxed_in": "r²SCAN", "starting_structure": "a calculated one from the Alexandria database"}, "values": {"unscreened_plasma_energy_of_free_electrons_eV": 6.12, "least_unscreened_plasma_energy_over_polarisations_eV": 4.49, "polarisation_of_plasmon_and_onset": "across c", "lowest_plasmon_eV": 13.16, "interband_onset_eV": null, "reflectance_percent": {"450 nm": 43, "550 nm": 53, "633 nm": 59, "650 nm": 59}, "permittivity_at_633_nm": {"ε1": -5.9, "ε2": 17}, "dip_in_reflectance": {"wavelength_nm": 460, "reflectance_percent": 42}, "interband_ε2": {"0.5 eV": 68, "0.75 eV": 42, "1 eV": 35, "1.25 eV": 24, "1.5 eV": 20, "2 eV": 16, "3 eV": 16, "5 eV": 9.5}, "plasmonic_quality_−ε1/ε2_at_633_nm": 0.35, "colour_CIELAB": {"L*": 78, "a*": 2, "b*": 10, "C*": 11}, "sunlight_absorbed_by_an_opaque_piece_percent": 36, "daylight_through_a_10_nm_film_percent": 30, "width_of_hyperbolic_range_eV": 0.0, "absorption_of_a_small_sphere_in_water_um2_per_um3": {"400 to 700 nm": 17, "700 to 1350 nm": 4.8}, "mean_interband_ε2_from_800_to_2500_nm": 35}, "ground_state": {"method": "r²SCAN", "program": "dft", "energy_above_hull_meV_per_atom": 35, "magnetic_order": "none"}, "notes_on_the_results": {"notes": ["The free electrons' plasma energy is 6.12 eV (6.8 across c and 4.5 along c). The plasmon is given for light polarised across c, where the crystal conducts best. That polarisation's ε₁ first rises through zero at 2.61 eV, but with an ε₂ of 11 that is too damped to count as a plasmon. The lowest zero that is sharp, or has little loss, is the plasmon at 13.16 eV.", "Up to 8 eV, the mean ε₂ of the transitions between bands has a local peak of 17 at 3.2 eV. For light polarised across c, the ε₂ of the transitions between bands is already over 1 at 0.3 eV, the lowest energy that is looked at, so no onset is given. A clear window, in which it stays under 1 just above the plasmon, is looked for only where the plasmon lies under 5 eV.", "At 633 nm, depending on the polarisation, it reflects 60% across c and 57% along c, a contrast of 3 points.", "Between 0.5 and 5 eV, a small sphere of it in water absorbs with its most prominent peak at 2.56 eV, where its cross-section for each volume is 22 μm² per μm³ and ε is −0.93 + 11i for the polarisation that absorbs most. By 5 eV that cross-section has risen further, to 56. The sphere's plasmon needs ε₁ near −3.5 and a small ε₂.", "From 2.30 eV to 2.61 eV, ε₁ is negative for one polarisation and positive for another, and that is the widest of several such stretches. But to count as hyperbolic it has to be larger in size than ε₂ in both, and no such range is 0.05 eV wide. Within that stretch it comes nearest at 2.54 eV, where ε is −1.3 + 11i across c and 1.4 + 12i along c."]}, "run_times": {"this_property": ["r²SCAN single point with independent-particle optics (4 atoms, 968 k-points, 484-point k-mesh for the optics, 62 bands, k·p interpolation between the k-points): 39 s on 4 vCPUs (AMD EPYC)."]}}